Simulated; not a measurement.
{"formula": "Sr3Co2O6", "space_group": "C2/m", "property": "band gap", "method": {"name": "HSE06, without phonons or spin–orbit coupling", "program": "dft", "known_error": "In our tests on 44 magnetic insulators of 3d metals, HSE06 missed the measured gap, mostly an edge of absorption, by 0.7 eV on average, and was usually too wide."}, "notes": ["Whether the gap is direct is judged in the zone of the magnetic cell, which is twice as large as the crystal's primitive cell and folds its bands.", "The remaining notes are on the crystal's structure and ground state.", "r²SCAN+U can choose the wrong magnetic order, or give one to a crystal that really has none.", "With a U, an order of the d orbitals can distort a crystal far more than it really does."], "values": {"band_gap_eV": 2.49, "gap_type": "indirect", "least_direct_gap_eV": 2.79, "sizes_of_the_largest_moments_within_atomic_spheres_μB": {"Co": 2.9, "O": 0.22}}, "structure": {"cell": {"a": 20.342, "b": 4.006, "c": 3.732, "beta": 99.93}, "sites": [["Sr", "2a", 0, 0, 0], ["Sr", "4i", 0.1805, 0, 0.1768], ["Co", "4i", 0.3975, 0, 0.4116], ["O", "4i", 0.0884, 0, 0.5871], ["O", "4i", 0.3037, 0, 0.2939], ["O", "4i", 0.4197, 0, 0.9202]], "relaxed_in": "r²SCAN+U (U = 2.3 eV on Co)", "starting_structure": "a calculated one from the Alexandria database"}, "ground_state": {"method": "r²SCAN+U", "program": "dft", "energy_above_hull_meV_per_atom": 26, "band_gap_eV": 1.08, "magnetic_order": "antiferromagnetic"}, "notes_on_the_results": {"notes": ["The remaining notes are on the crystal's structure and ground state.", "The crystal's relaxation began in space group I4/mmm with 11 atoms in the primitive cell, and didn't keep that symmetry.", "The crystal lies 26 meV per atom above another structure of this formula, one from the Materials Project in space group R-3c."]}, "run_times": {"this_property": ["HSE06 single point with band energies (22 atoms, 25 k-points, bands at 7 k-points, spin-polarised): 1.7 min on 16 vCPUs (Intel Xeon)."]}}